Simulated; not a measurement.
{"step": "Rh(EtCp)(chd)* → Rh(chd)* + (EtCp)*", "covered_by": "NH*, 14 in the cell, or 7.9 a nm²", "abbreviations": {"EtCp": "ethylcyclopentadienyl, C7H9", "chd": "1,3-cyclohexadiene, C6H8"}, "face": "Rh(211)", "about": "Part of a network of reactions for the thermal atomic layer deposition of Rh on itself. The slab was cut from the crystal at rev-vdW-DF2's lattice (a = 3.811 Å), and is 8.4 Å thick, with its lowest 50% of atoms held. It has (111) terraces three atoms wide, between (100) steps. In rev-vdW-DF2's tests of this slab with Cl, CO and an adatom, a finer k-mesh than the energies' moved an energy of adsorption by up to 0.02 eV (1.3%), a wider cell (where the site was the same) by 0.006 eV (0.4%), and more held layers by 0.03 eV (1.7%), where the percentages are of those energies' mean size. The clean slab has no moment in rev-vdW-DF2, but r²SCAN+rVV10 has a magnetic state that is 2 meV an atom lower, which isn't used.", "method": "Plane-wave PAW DFT in our DFT code. rev-vdW-DF2 made the structures and vibrations, from starts that learned potentials proposed, and r²SCAN+rVV10, optB88-vdW and RPBE are single points on those structures. optB88-vdW is close kin to rev-vdW-DF2, so their agreement shows little. RPBE has no dispersion, so it binds large fragments too weakly, to the slab and to each other. A star marks what is adsorbed. Energies are electronic, with no zero-point energy unless they say so. PET-MAD ran with D3 dispersion. The slab is Rh120, with its lowest 60 atoms held, in a cell of 1.78 nm² by 27.5 Å, with a dipole correction. Its k-mesh is 2×2 shifted for structures and 2×2 shifted for energies, which are extrapolated from a Gaussian smearing of 0.2 eV. Each energy had a search for lower electronic states. rev-vdW-DF2's also tested for a magnet, and the other methods have spin only where it found one. In a bond or a structure the slab's atoms are marked (s) and the layer's (l), and z is from the slab's highest atom under the layer alone. Atoms count as bonded within 1.22 times the sum of their covalent radii plus 0.1 Å, and hollows of different stacking aren't told apart. Wavenumbers are with the slab held still, so by the reduced mass the stretch of a bond to one of its atoms is too low, by up to about half where that atom is much the lighter. The layer is held still too, so the stretch of a heavy atom's bond to one of its light atoms can be several times too low. The layer's copies are spectators, and whatever the equation names is added to them. Every structure has that same count, which stay whole on the slab but are arranged anew, and its energy is taken against the layer alone, as its own search arranged it, which needn't be the lowest way. What is added can squeeze the spectators into the rest of a small cell, which can cost more than on a wide face at this coverage. Only a metal atom that is added, bare or in a complex, may bond to spectators, and not if one of its ligands is their like. Any other bond to one counts as another species, and so as another step. Whether such a layer would form, or last at a process's temperature, isn't tested here. Each reactant and product is at its lowest found, in a cell of its own with the whole layer. But Rh(EtCp)(chd)* was sought by landing the free molecule, so a lower form may lie behind a barrier. A path may pass through such a form, and the values still count from the given one.", "the_layer_alone_in_rev-vdW-DF2": {"copies_by_their_bonds": {"N to 3 Rh": 10, "N to 4 Rh": 4}}, "search": "The learned potential PET-MAD began 32 scans, tried tops in 96 further arrangements of the spectators, and refined the lowest. DFT tried 4 of its lowest paths, and a lower one may exist. Moves between sites, of the spectators too, are taken to be faster than the step.", "known_errors": ["Against 15 barriers of small molecules on Ru, Rh, Ir and NiAl, derived from measurements (three are those of functionals that match molecular beams, one of them RPBE), the mean absolute error was 0.41 eV (46% of the mean size) in rev-vdW-DF2, 0.50 (55%) in r²SCAN+rVV10, 0.35 (39%) in optB88-vdW and 0.16 (18%) in RPBE. On average rev-vdW-DF2 put the 7 from the gas 0.56 eV (77%) too low, the 5 splittings on the surface 0.29 eV (31%) too low and the 3 recombinations 0.28 eV (22%) too high. In rev-vdW-DF2, 29 differences between them of over 0.2 eV (0.87 on average) were 58% off, and 86% had the right sign. So rev-vdW-DF2 missed our pass mark (0.2 eV and 25%, with differences under 50% off and 85% right in sign). RPBE met it. Trends between faces are barely tested. No measured case had a halogen, a precursor or a large ligand, or was on Mo or a silicide.", "In all 26 whole reactions that were checked against tabulated enthalpies (of metal halides, carbonyls and RuO₄), all four methods put the way from the gaseous precursor to the film too far uphill, by a mean 1.6 to 1.9 eV a molecule (47% to 57% of the mean size). Their spread doesn't show this error, and how it's shared among the steps is unknown.", "That check is of clean faces. Among spectators only two values were checked, water's binding among O on Ru and CO's barrier to burning among O on Rh (with 0.44 of a layer, against the measured 0.5), and the mean absolute error was 0.18 eV (20% of the mean size) in rev-vdW-DF2, 0.33 (37%) in r²SCAN+rVV10, 0.18 (21%) in optB88-vdW and 0.27 (30%) in RPBE. These are too few for a pass.", "A lower arrangement may exist. A fragment that is no step's reactant has seldom had such a start.", "Of 161 random states and tops on covered faces, a search twice as long from another seed found one lower by over 0.1 eV for 29 (18%), by 1.12 eV at most, and only a higher one for 25. It found one for 1 of the 2 that had none.", "In 14 random cases with no spin in the narrower cells, VASP's r²SCAN+rVV10 gave the saddles' heights over their two ends within 0.008 eV of this program's on average (1.0% of their mean size), and 0.04 eV at worst."], "outcome": "On the lowest proposed path DFT couldn't converge this step's saddle, so the barrier is only an estimate, which may be too high or too low. The top is no stationary point: DFT relaxed it with its reacting coordinates held where PET-MAD's path was highest, and with springs on any other bond within the adsorbate that was about to part. Its distances from the slab were held too, as a first relaxation slid away from that point or was otherwise unsound. ", "top_above_the_reactants_eV": {"clean": {"rev-vdW-DF2": 0.17, "r²SCAN+rVV10": 0.18, "optB88-vdW": 0.09, "RPBE": 0.08}}, "top_above_the_free_molecule_eV": {"clean": {"rev-vdW-DF2": -3.45, "r²SCAN+rVV10": -4.06, "optB88-vdW": -3.47, "RPBE": -0.37}}, "in_rev-vdW-DF2": {"apart": {"Rh(EtCp)(chd)*": "no bond to the slab"}, "at_the_top": {"bonds_to_the_slab_Å": {"Rh1–Rh(s)": [2.67, 2.75], "C10–Rh(s)": [2.28], "C12–Rh(s)": [2.16]}, "own_bonds_Å": {"C2–C6": 1.53, "C6–C9": 1.49, "C9–C10": 1.43, "C10–C12": 1.45, "C12–C14": 1.47, "C9–C16": 1.39, "C14–C16": 1.44, "Rh1–C18": 2.11, "Rh1–C20": 2.13, "C18–C20": 1.43, "Rh1–C22": 2.19, "C20–C22": 1.42, "C22–C24": 1.51, "C24–C27": 1.54, "Rh1–C30": 2.22, "C18–C30": 1.42, "C27–C30": 1.51}, "bader_charge_e": -0.07, "bader_charges_e": {"Rh1": 0.32, "C2": 0.03, "C6": 0.04, "C9": -0.04, "C10": -0.09, "C12": -0.09, "C14": -0.12, "C16": -0.09, "C18": -0.12, "C20": -0.08, "C22": -0.06, "C24": 0.05, "C27": 0.05, "C30": -0.09}, "work_function_eV": {"the_layer_alone": 3.48, "with_it": 3.41}, "wavenumbers_cm-1": "33i 57 62 68 75 81 107 115 128 130 138 191 222 232 241 254 282 291 325 345 419 425 525 535 581 588 598 638 661 728 766 770 787 792 800 810 827 839 859 900 904 911 970 982 992 993 999 1004 1047 1057 1069 1072 1122 1145 1155 1188 1210 1223 1240 1252 1274 1296 1304 1326 1329 1361 1371 1386 1414 1421 1432 1441 1451 1454 1458 1485 2856 2897 2907 2913 2935 2958 2970 2993 3007 3008 3017 3025 3052 3058 3081 3111 3204", "to_the_nearest_spectators_Å": ["H19–H(l) 1.73", "H7–H(l) 2.00", "H19–N(l) 2.13"]}}, "notes": ["Rh(EtCp)(chd)* is bound differently on the clean face (Rh to 5 Rh; C to 1 Rh (×4); C to 2 Rh), so the two faces' values are of unlike states.", "On the clean face, the saddle's mode hardly changes the reacting Rh–C distance, so it's mainly another motion, such as a turn, a slide or an approach to the slab.", "The two faces' tops are bound in unlike ways, so their difference includes a change of path.", "In RPBE the reactant lies above the free molecule at this structure, so barriers and rates from that state mean little there."], "doubts": ["Some of these results are doubtful; see the notes after them."], "notes_on_the_results": {"doubts": ["Rh(EtCp)(chd)* on the clean face has a ring that lies on the slab, and holds its Rh by only one carbon, so it's well on the way to splitting."]}, "run_times": ["a search for a fragment's layers with the learned potential PET-MAD (200 atoms): 6,459 s on 16 vCPUs (Intel Xeon).", "anneals by molecular dynamics, and relaxations with a learned potential, and not DFT (148 atoms): 104 s on one shared H100.", "relaxations with a learned potential, and not DFT (148 atoms): 1 s on one shared H100.", "rev-vdW-DF2 relaxation of a slab in our DFT code, 4 runs (148 atoms): 178 to 219 s each on 16 vCPUs (AMD EPYC).", "rev-vdW-DF2 single point on a slab in our DFT code, with a search for lower electronic states, 4 runs (148 to 179 atoms): 104 to 855 s each on 16 vCPUs (AMD EPYC).", "a search for a fragment's poses with the learned potential PET-MAD (151 atoms): 2,870 s on 16 vCPUs (Intel Xeon).", "a search for a step's saddles with the learned potential PET-MAD, 2 runs (151 to 179 atoms): 2,064 to 5,569 s each on 16 vCPUs (AMD EPYC).", "a search for a fragment's poses among spectators with the learned potential PET-MAD (179 atoms): 3,174 s on 16 vCPUs (Intel Xeon).", "rev-vdW-DF2 search for a saddle and its ends in our DFT code, with the learned potential PET-MAD choosing the steps, 2 runs (179 atoms): 14,714 to 18,617 s each on 16 vCPUs (AMD EPYC, Intel Xeon).", "r²SCAN+rVV10 single point on a slab in our DFT code, with a search for lower electronic states, 2 runs (148 to 179 atoms): 378 to 1,499 s each on 16 vCPUs (Intel Xeon).", "optB88-vdW single point on a slab in our DFT code, with a search for lower electronic states, 2 runs (148 to 179 atoms): 132 to 162 s each on 16 vCPUs (AMD EPYC, Intel Xeon).", "RPBE single point on a slab in our DFT code, with a search for lower electronic states, 2 runs (148 to 179 atoms): 94 to 128 s each on 16 vCPUs (AMD EPYC, Intel Xeon).", "rev-vdW-DF2 relaxation of a held top in our DFT code, with the learned potential PET-MAD choosing the steps (179 atoms): 189 s on 16 vCPUs (AMD EPYC).", "rev-vdW-DF2 force constants of an adsorbate by finite differences in our DFT code, 6 runs (179 atoms): 2,307 to 6,686 s each on 16 vCPUs (AMD EPYC, Intel Xeon)."]}